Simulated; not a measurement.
{"formula": "Ca2MgPt2", "space_group": "Immm", "property": "phonon spectrum", "method": {"name": "harmonic phonons by finite displacements in r²SCAN", "program": "The DFT code for the forces and phonopy 4.13 for the interpolation, with our own scripts for the force constants and sums", "known_error": "In our tests on crystals that r²SCAN makes metals without moments, the entropy at 298 K was typically 2% from the measured one and at worst 13% too low (13 crystals), the highest optical frequency at Γ, without any longitudinal shift, typically 4% and at worst 14% (14), and the zone's boundary wasn't tested."}, "notes": ["The force constants are from frozen waves at 12 distinct wavevectors, on a superlattice that is at least 11 Å across.", "The electrons are smeared by 0.15 eV, which weakens any anomaly that comes from the Fermi surface.", "The sums over the modes are given whether or not the crystal survives to each temperature, and leave out anharmonicity, thermal expansion and the electrons' part.", "The k-points can move a metal's low modes far: in our tests a denser mesh raised one by half in one metal, and made a large imaginary one real in another.", "An instability that the Fermi surface causes between the calculated wavevectors could be missed, as could a weak one to a uniform strain.", "The Debye temperature is that of a Debye spectrum with the same mean frequency, and can lie far from the usual one, which rests on the sound waves.", "The dispersion's lines are in the reciprocal axes of the conventional cell, and run from Γ up to the wave that doubles the primitive cell. A point with * is interpolated, which is least sure for the lowest branches, and can make a real mode imaginary.", "Wavevectors q are in the reciprocal axes of the conventional cell.", "The values leave out spin–orbit coupling."], "values": {"has_imaginary_modes": false, "highest_frequency_cm-1": 322, "optical_frequencies_at_gamma_cm-1": [92, 100, 109, 128, 131, 148, 180, 188, 214, 214, 275, 306], "frequencies_at_zone_boundary_cm-1": {"q = (0, 0, 1)": [48, 59, 80, 82, 97, 117, 124, 131, 149, 166, 190, 207, 220, 287, 305], "q = (1/2, 1/2, 0)": [50, 60, 72, 83, 97, 107, 130, 134, 144, 170, 200, 205, 226, 257, 316], "q = (1/2, 0, 1/2)": [60, 64, 84, 89, 96, 97, 136, 150, 161, 176, 182, 207, 210, 261, 320], "q = (0, 1/2, 1/2)": [60, 61, 68, 73, 79, 102, 143, 155, 157, 158, 177, 189, 230, 269, 304]}, "dispersion_cm-1": {"(ζ, 0, 0)": {"ζ = 0": [0, 0, 0, 92, 99, 109, 128, 131, 148, 180, 188, 214, 215, 275, 306], "ζ = 1/4*": [39, 41, 69, 89, 97, 99, 121, 135, 163, 174, 184, 210, 217, 268, 310], "ζ = 1/2": [60, 64, 85, 93, 94, 98, 124, 157, 169, 172, 177, 208, 210, 262, 321], "ζ = 3/4*": [56, 71, 73, 83, 96, 107, 135, 141, 165, 174, 181, 202, 215, 276, 316], "ζ = 1": [48, 59, 80, 82, 97, 117, 124, 131, 149, 166, 190, 207, 220, 287, 305]}, "(0, ζ, 0)": {"ζ = 0": [0, 0, 0, 92, 99, 109, 128, 131, 148, 180, 188, 214, 215, 275, 306], "ζ = 1/4*": [24, 30, 52, 88, 93, 105, 133, 144, 150, 171, 173, 209, 221, 272, 305], "ζ = 1/2": [49, 58, 69, 80, 81, 103, 132, 153, 155, 156, 173, 211, 221, 268, 304], "ζ = 3/4*": [57, 62, 72, 79, 88, 112, 125, 139, 150, 163, 184, 213, 222, 277, 305], "ζ = 1": [48, 59, 80, 82, 97, 117, 124, 131, 149, 166, 190, 207, 220, 287, 305]}, "(0, 0, ζ)": {"ζ = 0": [0, 0, 0, 92, 99, 109, 128, 131, 148, 180, 188, 214, 215, 275, 306], "ζ = 1/4*": [17, 21, 34, 90, 99, 110, 128, 140, 146, 178, 189, 198, 225, 277, 306], "ζ = 1/2": [33, 39, 59, 87, 98, 111, 127, 141, 163, 173, 178, 190, 230, 280, 306], "ζ = 3/4*": [44, 53, 74, 83, 97, 114, 125, 135, 158, 168, 190, 190, 228, 285, 305], "ζ = 1": [48, 59, 80, 82, 97, 117, 124, 131, 149, 166, 190, 207, 220, 287, 305]}}, "density_of_states": {"bin_width_cm-1": 20, "percent_of_modes": [0, 1, 9, 10, 14, 6, 8, 10, 10, 7, 7, 5, 1, 6, 0, 6, 0]}, "mean_frequency_cm-1": 150, "mean_frequency_by_element_cm-1": {"Ca": 170, "Mg": 244, "Pt": 83}, "debye_temperature_of_the_mean_frequency_K": 287, "widest_gap_cm-1": 25, "branch_groups": [{"branches": 13, "range_cm-1": [0, 232], "kinetic_energy_percent": {"Pt": 46, "Ca": 45}}, {"branches": 1, "range_cm-1": [257, 287], "kinetic_energy_percent": {"Mg": 86, "Ca": 12}}, {"branches": 1, "range_cm-1": [304, 322], "kinetic_energy_percent": {"Mg": 93}}], "zero_point_energy_meV_per_atom": 27.9, "vibrational_free_energy_meV_per_atom": {"50 K": 27, "100 K": 22, "200 K": 0, "298 K": -34, "600 K": -180, "1000 K": -433}, "vibrational_entropy_J_per_K_mol_atoms": {"50 K": 5.1, "100 K": 14.2, "200 K": 28.0, "298 K": 37.2, "600 K": 54.2, "1000 K": 66.8}, "isochoric_heat_capacity_J_per_K_mol_atoms": {"50 K": 9.1, "100 K": 17.1, "200 K": 22.3, "298 K": 23.7, "600 K": 24.6, "1000 K": 24.8}, "isochoric_specific_heat_at_298_K_J_per_g_K": 0.239, "mean_on_site_force_constant_N_per_m": {"Ca": 72, "Mg": 92, "Pt": 93}, "rms_displacement_along_one_axis_at_298_K_Å": {"Ca": 0.097, "Mg": 0.1, "Pt": 0.093}, "rms_displacement_along_one_axis_at_0_K_Å": {"Ca": 0.052, "Mg": 0.057, "Pt": 0.035}, "rms_displacement_by_axis_at_298_K_Å": {"Ca": {"a": 0.102, "b": 0.098, "c": 0.092}, "Mg": {"a": 0.09, "b": 0.092, "c": 0.116}, "Pt": {"a": 0.085, "b": 0.095, "c": 0.098}}}, "structure": {"cell": {"a": 4.3, "b": 5.833, "c": 8.762}, "sites": [["Ca", "4i", 0, 0, 0.3], ["Mg", "2b", 0, 0.5, 0.5], ["Pt", "4g", 0, 0.2677, 0]], "relaxed_in": "r²SCAN", "starting_structure": "a calculated one from the Materials Project"}, "ground_state": {"method": "r²SCAN", "program": "dft", "energy_above_hull_meV_per_atom": 0, "magnetic_order": "none"}, "notes_on_the_results": {"notes": ["The zone's boundary is listed only where a wave doubles the cell. The softest mode there has 96% of its kinetic energy on Pt, and moves the atoms mostly along b. Pt moves furthest."]}, "run_times": {"this_property": ["r²SCAN single point, 55 runs: from 15 s (5 atoms, 768 k-points) to 74 s (20 atoms, 192 k-points) on 16 vCPUs, summing to 38 min.", "phonopy, phonon spectrum and thermal properties from given force constants (5 atoms): 2 s on 4 vCPUs (AMD EPYC).", "phonopy, phonon density of states from given force constants (5 atoms): 2 s on 4 vCPUs (AMD EPYC).", "phonopy, phonon dispersion from given force constants (5 atoms): 2 s on 4 vCPUs (AMD EPYC).", "Together these used 10 vCPU-hours."]}}